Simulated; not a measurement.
{"material": "amorphous SiO₂/largely crystalline HfO₂ with an oxide layer of 75% Sn and 25% Li", "family": "dipole layers between amorphous silica and largely crystalline hafnia", "design": {"dopant": "Sn", "codopant": "Li", "share": 25}, "added_cations_1e14_per_cm2": {"Li": 1.81, "Sn": 5.44}, "method": "Learned potentials made this structure. NEP89 quenched the two films, and PET-MAD relaxed them, and then, with every mass set to 25 u, melted the middle of the stack at 5000 K, held it at 3200 K for 4.5 ps, cooled it to 1400 K in 9 ps and then to 100 K, and relaxed it. r²SCAN at 500 eV (PAW, Γ point, dipole correction) then relaxed it for up to 12 steps, towards 0.12 eV/Å. Atoms tagged 0 stayed where the potentials put them, and those tagged 2 moved as one body. The undoped stacks' and crystalline oxides' values were calculated beforehand in the DFT code, with the same PAW files. A threshold shift is the vacuum step of a blank, which is the same stack with a layer of HfO₂, less this stack's.", "check_against_measurements": "This method missed its check: for six elements, differences between mean shifts were 0.32 V off, where 0.25 was allowed and predicting no change gives 0.44. That supports a large change's direction, and not its size. The other quantities are unchecked. No measured shift was compared for Li. No measured shift was compared for Sn.", "limits": "There is no silicon channel, gate metal or fixed charge, and the layer was put at the interface by hand. The potentials have no explicit long-range electrostatics. PET-MAD's energies favour large dipoles more than r²SCAN's do, so it probably exaggerates differences between layers. The slab's free faces can set its gap. The melt's height is fixed by an assumed volume for each oxide, which the added thickness mostly repeats.", "note": "This is one small glass. Its step scatters from glass to glass by 0.6 to 1.2 V, depending on the layer, so only the mean of many is a prediction. A state's shares are as the DFT code divides it among the atoms, and another division would give other shares.", "zero_of_the_shifts": "The blank only adds HfO₂ to HfO₂, which should shift nothing, yet its vacuum step lies 0.26 ± 0.05 V from that of the stack with no layer, for an unknown cause. So the zero of these shifts is unsure by about that much, and those from the blank were mostly more negative than the measured ones.", "threshold_shift_of_all_cells_V": {"mean": -0.307, "standard_error": 0.076, "cells": 122, "mean_from_the_stack_with_no_layer": -0.059}, "r2SCAN": {"vacuum_step_hafnia_less_silica_eV": 1.062, "slab_gap_eV": 1.68, "highest_filled_state_shares": {"O": 0.96, "Si": 0.0, "Hf": 0.04, "Li": 0.0, "Sn": 0.0}, "lowest_empty_state_shares": {"O": 0.59, "Si": 0.07, "Hf": 0.0, "Li": 0.01, "Sn": 0.34}, "threshold_shift_V": -2.207, "largest_force_left_eV_per_angstrom": 0.097, "dopants": {"Li": {"effective_coordination_number": 2.87, "oxygen_bond_angstrom": 2.011, "share_of_its_oxygens_on_Si": 0.67, "share_of_its_oxygens_on_Hf": 0.5}, "Sn": {"effective_coordination_number": 4.62, "oxygen_bond_angstrom": 2.004, "share_of_its_oxygens_on_Si": 0.5, "share_of_its_oxygens_on_Hf": 0.38}}, "Si_O_Si_bridges": 41, "oxygens_on_one_Si": 14, "O_O_bonds": 0}, "structure_from_the_learned_potentials": {"cell_angstrom": [10.5, 10.5, 29.0], "elements": "O O O O O O O O O Si O O Si Si O Si Si Si O O O O O O O Si O O O O O Si O O O O O O O O O O Si Si Si O Si O O O Si O O O Si Si O O Si Si Si O Si O Si Si O O Si O Si Si O Hf O O Hf Hf Hf O O Hf Hf O O O O Hf O O O O Hf Hf Hf Hf Hf O O O O Hf Hf O O O Hf O Hf O O O Hf Hf O O Hf O O Hf O Hf O O O Hf Hf O O O O O O Hf O O O O O O O O O O Li O O Sn O O O O O Sn O Sn O Li O O Sn O Sn O Sn", "tags": "011011101101010001010010001001110010000111001101111111010001000001001111211122121221111211221111112221122222122211212222221212211111221222121111111111111111111111111", "positions_angstrom": [[2.528, 2.356, 7.786], [2.534, 7.644, 11.043], [1.364, 1.14, 12.662], [9.384, 2.866, 5.513], [0.992, 3.633, 12.296], [8.794, 2.566, 12.113], [6.938, 8.52, 13.165], [5.701, 1.542, 8.171], [4.442, 1.972, 10.482], [2.469, 8.411, 9.644], [9.777, 0.232, 5.782], [0.117, 6.149, 11.704], [1.121, 2.605, 8.56], [6.588, 7.553, 11.918], [4.651, 5.591, 5.243], [5.046, 5.304, 8.397], [5.757, 1.38, 6.558], [10.16, 9.483, 9.686], [10.267, 6.33, 7.598], [10.493, 4.711, 16.424], [6.161, 8.542, 7.901], [0.676, 4.146, 8.403], [4.197, 0.403, 12.478], [8.3, 8.687, 6.231], [2.06, 7.514, 8.384], [2.782, 2.344, 6.167], [9.619, 0.1, 10.689], [6.246, 7.569, 5.458], [6.214, 5.723, 7.366], [9.738, 8.0, 10.172], [1.335, 9.604, 9.684], [9.329, 6.589, 10.842], [2.756, 3.814, 5.479], [6.211, 10.37, 6.084], [7.086, 2.128, 10.215], [10.495, 1.789, 7.718], [9.468, 9.701, 8.237], [2.093, 6.323, 6.074], [4.251, 1.66, 5.945], [3.937, 9.104, 9.335], [1.274, 2.049, 10.043], [7.282, 0.356, 12.209], [6.706, 8.83, 6.404], [8.045, 3.649, 6.099], [4.543, 1.945, 12.149], [6.01, 2.55, 12.52], [3.29, 5.213, 6.062], [5.313, 6.598, 12.269], [10.072, 5.045, 13.937], [4.814, 6.645, 9.279], [9.356, 4.518, 15.306], [5.508, 4.033, 9.268], [6.217, 8.421, 10.572], [7.926, 6.683, 11.627], [1.117, 7.121, 7.113], [7.345, 1.908, 11.803], [1.428, 1.684, 5.518], [7.371, 4.934, 5.271], [9.78, 4.975, 8.365], [0.696, 5.181, 12.84], [6.162, 5.963, 5.76], [6.855, 2.518, 6.123], [9.676, 9.382, 6.666], [8.59, 4.231, 7.539], [10.389, 1.69, 6.087], [5.329, 8.198, 9.239], [3.717, 4.89, 7.592], [0.492, 8.458, 6.421], [1.881, 2.57, 13.253], [9.143, 5.384, 9.772], [5.687, 2.449, 9.492], [7.247, 10.049, 13.63], [3.565, 9.146, 23.757], [1.975, 6.879, 19.558], [7.007, 5.574, 20.146], [1.923, 5.348, 18.162], [1.816, 2.745, 23.327], [1.816, 7.994, 23.324], [0.015, 4.376, 18.466], [7.068, 6.705, 23.693], [3.664, 5.548, 20.064], [3.565, 5.33, 22.226], [5.316, 7.993, 23.325], [0.243, 0.503, 16.342], [2.149, 5.726, 13.343], [3.438, 2.763, 19.541], [5.408, 5.604, 18.071], [0.069, 0.08, 22.226], [1.063, 2.665, 17.92], [5.221, 8.336, 18.094], [0.064, 3.896, 23.75], [5.315, 9.46, 21.937], [1.599, 1.663, 19.673], [5.336, 1.696, 19.602], [5.358, 6.954, 19.615], [8.949, 1.147, 15.922], [3.799, 4.271, 18.254], [7.106, 0.329, 20.046], [0.067, 6.706, 23.693], [3.567, 1.456, 23.699], [1.816, 4.209, 21.935], [6.948, 9.528, 18.201], [3.662, 9.517, 18.576], [8.818, 9.464, 21.933], [1.818, 1.483, 21.745], [8.819, 6.735, 21.739], [8.816, 2.743, 23.32], [0.067, 9.147, 23.751], [8.768, 1.723, 19.595], [7.063, 3.894, 23.746], [5.313, 1.481, 21.739], [7.067, 1.454, 23.69], [7.065, 4.351, 18.581], [9.024, 7.325, 19.731], [5.316, 6.732, 21.741], [2.227, 8.211, 17.869], [5.314, 2.744, 23.32], [8.815, 4.212, 21.932], [8.822, 1.484, 21.737], [0.065, 5.329, 22.225], [1.818, 6.731, 21.741], [7.066, 0.078, 22.224], [0.381, 8.171, 19.598], [3.566, 3.897, 23.752], [8.996, 8.882, 18.28], [7.065, 5.329, 22.224], [3.566, 0.079, 22.23], [7.111, 8.106, 19.728], [3.605, 8.089, 20.021], [8.746, 6.055, 18.162], [10.461, 0.41, 19.988], [3.582, 0.325, 20.152], [1.819, 9.458, 21.933], [8.817, 7.996, 23.321], [8.594, 10.415, 14.413], [3.566, 6.704, 23.696], [0.066, 1.455, 23.696], [5.314, 4.21, 21.93], [6.055, 0.052, 14.612], [7.066, 9.145, 23.75], [7.09, 2.873, 20.009], [3.203, 3.424, 16.568], [10.461, 7.97, 16.212], [1.994, 0.292, 18.112], [2.908, 0.797, 9.943], [10.487, 2.968, 20.03], [8.135, 5.576, 15.546], [2.024, 1.762, 16.429], [8.767, 3.331, 18.138], [0.066, 5.705, 20.068], [7.236, 8.595, 16.389], [3.438, 2.862, 12.887], [3.183, 0.314, 15.739], [4.193, 10.107, 14.299], [8.849, 2.979, 15.21], [0.467, 9.258, 17.711], [3.552, 8.296, 14.103], [1.837, 4.83, 16.091], [5.541, 3.108, 18.109], [1.426, 2.743, 14.753], [10.415, 1.688, 11.473], [5.26, 0.332, 18.127], [8.654, 7.28, 16.46], [8.12, 0.813, 17.676], [3.44, 7.037, 12.657]]}, "structure_after_r2SCAN": {"cell_angstrom": [10.5, 10.5, 29.0], "elements": "O O O O O O O O O Si O O Si Si O Si Si Si O O O O O O O Si O O O O O Si O O O O O O O O O O Si Si Si O Si O O O Si O O O Si Si O O Si Si Si O Si O Si Si O O Si O Si Si O Hf O O Hf Hf Hf O O Hf Hf O O O O Hf O O O O Hf Hf Hf Hf Hf O O O O Hf Hf O O O Hf O Hf O O O Hf Hf O O Hf O O Hf O Hf O O O Hf Hf O O O O O O Hf O O O O O O O O O O Li O O Sn O O O O O Sn O Sn O Li O O Sn O Sn O Sn", "tags": "011011101101010001010010001001110010000111001101111111010001000001001111211122121221111211221111112221122222122211212222221212211111221222121111111111111111111111111", "positions_angstrom": [[2.528, 2.356, 7.786], [2.536, 7.662, 11.039], [1.395, 1.196, 12.706], [9.384, 2.866, 5.513], [0.968, 3.659, 12.451], [8.803, 2.684, 12.066], [7.126, 8.608, 13.166], [5.701, 1.542, 8.171], [4.432, 1.998, 10.518], [2.476, 8.423, 9.64], [9.777, 0.232, 5.782], [0.041, 6.132, 11.837], [1.121, 2.605, 8.56], [6.639, 7.66, 11.958], [4.651, 5.591, 5.243], [5.046, 5.304, 8.397], [5.757, 1.38, 6.558], [10.169, 9.507, 9.707], [10.267, 6.33, 7.598], [10.753, 4.791, 16.706], [6.161, 8.542, 7.901], [0.676, 4.146, 8.403], [4.228, 0.496, 12.561], [8.3, 8.687, 6.231], [2.06, 7.514, 8.384], [2.782, 2.344, 6.167], [9.674, 0.155, 10.701], [6.246, 7.569, 5.458], [6.214, 5.723, 7.366], [9.782, 8.016, 10.216], [1.349, 9.626, 9.676], [9.34, 6.601, 10.883], [2.756, 3.814, 5.479], [6.211, 10.37, 6.084], [7.066, 2.104, 10.237], [10.495, 1.789, 7.718], [9.468, 9.701, 8.237], [2.093, 6.323, 6.074], [4.251, 1.66, 5.945], [3.949, 9.091, 9.329], [1.246, 2.097, 10.066], [7.366, 0.461, 12.332], [6.706, 8.83, 6.404], [8.045, 3.649, 6.099], [4.563, 2.029, 12.192], [6.028, 2.647, 12.527], [3.29, 5.213, 6.062], [5.33, 6.771, 12.353], [10.236, 5.112, 14.199], [4.852, 6.641, 9.294], [9.583, 4.612, 15.624], [5.506, 4.02, 9.248], [6.238, 8.488, 10.58], [7.9, 6.708, 11.587], [1.117, 7.121, 7.113], [7.358, 1.977, 11.836], [1.428, 1.684, 5.518], [7.371, 4.934, 5.271], [9.78, 4.975, 8.365], [0.717, 5.226, 12.981], [6.162, 5.963, 5.76], [6.855, 2.518, 6.123], [9.676, 9.382, 6.666], [8.59, 4.231, 7.539], [10.389, 1.69, 6.087], [5.348, 8.207, 9.263], [3.717, 4.89, 7.592], [0.492, 8.458, 6.421], [1.923, 2.612, 13.369], [9.192, 5.409, 9.782], [5.67, 2.433, 9.51], [7.36, 10.125, 13.747], [3.833, 9.277, 24.088], [2.23, 6.991, 19.898], [7.29, 5.711, 20.463], [2.171, 5.469, 18.471], [2.084, 2.876, 23.657], [2.085, 8.126, 23.655], [0.268, 4.486, 18.79], [7.336, 6.836, 24.024], [3.922, 5.659, 20.37], [3.833, 5.462, 22.557], [5.584, 8.125, 23.656], [0.435, 0.615, 16.597], [2.212, 5.775, 13.321], [3.679, 2.888, 19.851], [5.66, 5.716, 18.398], [0.338, 0.212, 22.556], [1.274, 2.751, 18.22], [5.49, 8.451, 18.419], [0.332, 4.027, 24.081], [5.583, 9.592, 22.268], [1.87, 1.781, 19.988], [5.592, 1.809, 19.932], [5.623, 7.07, 19.946], [9.129, 1.192, 16.167], [4.046, 4.38, 18.574], [7.38, 0.459, 20.349], [0.335, 6.838, 24.024], [3.836, 1.587, 24.03], [2.085, 4.341, 22.266], [7.207, 9.652, 18.533], [3.924, 9.626, 18.91], [9.087, 9.596, 22.264], [2.086, 1.614, 22.076], [9.088, 6.867, 22.069], [9.084, 2.874, 23.65], [0.335, 9.279, 24.081], [9.034, 1.85, 19.923], [7.332, 4.025, 24.077], [5.581, 1.613, 22.07], [7.336, 1.586, 24.02], [7.309, 4.458, 18.923], [9.281, 7.435, 20.08], [5.584, 6.864, 22.072], [2.474, 8.33, 18.2], [5.583, 2.875, 23.651], [9.084, 4.344, 22.262], [9.09, 1.616, 22.068], [0.334, 5.461, 22.555], [2.087, 6.863, 22.072], [7.335, 0.209, 22.555], [0.642, 8.292, 19.936], [3.834, 4.028, 24.083], [9.258, 8.997, 18.619], [7.333, 5.461, 22.555], [3.834, 0.21, 22.561], [7.374, 8.231, 20.051], [3.864, 8.202, 20.343], [9.017, 6.184, 18.478], [10.725, 0.532, 20.254], [3.829, 0.452, 20.463], [2.087, 9.59, 22.264], [9.086, 8.128, 23.652], [8.676, 10.558, 14.55], [3.834, 6.836, 24.027], [0.335, 1.586, 24.027], [5.582, 4.342, 22.261], [6.105, 0.01, 14.688], [7.335, 9.277, 24.08], [7.342, 2.994, 20.334], [3.386, 3.548, 16.853], [10.717, 8.128, 16.533], [2.278, 0.424, 18.363], [2.781, 0.81, 10.316], [10.774, 3.098, 20.356], [8.393, 5.699, 15.875], [2.206, 1.891, 16.686], [9.018, 3.46, 18.48], [0.326, 5.825, 20.387], [7.541, 8.765, 16.679], [3.442, 2.953, 12.88], [3.348, 0.466, 15.9], [4.217, 10.217, 14.406], [9.079, 3.062, 15.522], [0.718, 9.387, 18.067], [3.454, 8.468, 14.08], [2.08, 5.007, 16.518], [5.778, 3.218, 18.44], [1.624, 2.728, 14.901], [10.426, 1.753, 11.55], [5.516, 0.451, 18.455], [8.923, 7.404, 16.805], [8.368, 0.937, 17.949], [3.441, 7.146, 12.699]]}, "run_times": ["melt and quench of 2 cells with the learned potential PET-MAD, 64 runs (165 atoms): 2,043 to 7,352 s each on 4 vCPUs (AMD EPYC, Intel Xeon).", "r²SCAN relaxation, 126 runs (165 atoms): 115 to 735 s each on 16 vCPUs (AMD EPYC, Intel Xeon).", "HSE06 single point, 3 runs (165 atoms): 440 to 572 s each on 16 vCPUs (AMD EPYC)."]}